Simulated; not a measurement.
{"formula": "Pt2B", "space_group": "Pnma", "property": "plasma frequency and Fermi velocity", "method": {"name": "r²SCAN", "program": "The DFT code and BoltzTraP2 26.3.1", "known_error": "In our tests on 28 metals, its plasma frequencies missed the measured ones by 13% in the median and were mostly too high, most of all in the magnets Fe and FeSn, at 1.7 and 2.6 times the measured."}, "notes": ["BoltzTraP2 interpolated the bands from 224 irreducible k-points. The sums over the Fermi surface are at 300 K, without spin–orbit coupling. The plasma frequency is Drude's, unscreened. All electrons are taken to have one mean free path λ, which isn't calculated. Correlations that make electrons heavier are left out."], "caution": "The crystal's structure or ground state is in some doubt; see the notes after the results.", "values": {"plasma_frequency_eV": 5.57, "rms_fermi_velocity_1e5_m_per_s": 7.22, "resistivity_times_mean_free_path_1e-16_ohm_m2": 12.1, "lowest_plasma_frequency_eV": 4.82, "highest_plasma_frequency_eV": 6.23, "resistivity_times_mean_free_path_along_best_axis_1e-16_ohm_m2": 9.88, "resistivity_times_mean_free_path_along_worst_axis_1e-16_ohm_m2": 15.7}, "structure": {"cell": {"a": 5.423, "b": 4.02, "c": 7.391}, "sites": [["Pt", "4c", 0.0255, 0.25, 0.1281], ["Pt", "4c", 0.4429, 0.25, 0.8845], ["B", "4c", 0.3176, 0.25, 0.6148]], "relaxed_in": "r²SCAN", "starting_structure": "a calculated one from the Alexandria database"}, "ground_state": {"method": "r²SCAN", "program": "dft", "energy_above_hull_meV_per_atom": 70, "magnetic_order": "none"}, "notes_on_the_results": {"notes": ["The plasma frequency is 6.23 eV along b, 5.57 along c and 4.82 along a, with a root mean square of 5.57. On their own k-mesh, these sums have 0.31 states per eV and atom at the Fermi level.", "The resistivity times λ is 9.88 × 10⁻¹⁶ Ω m² along b, 12.1 along c and 15.7 along a, with a harmonic mean of 12.1.", "The remaining notes are on the crystal's structure and ground state.", "The crystal lies 70 meV per atom above another structure of this formula, one built by analogy with a form of Pd₂B, in space group Pnnm."]}, "run_times": {"this_property": ["r²SCAN single point with band energies, 3 runs (12 atoms, 280 k-points): from 6 s (bands at 90 k-points) to 22 s (bands at 320 k-points) on 16 vCPUs, summing to 50 s.", "BoltzTraP2, band interpolation and Boltzmann transport, 2 runs (12 atoms, 5 bands): 8 s (224 irreducible k-points) and 9 s (90 irreducible k-points) on 4 vCPUs (AMD EPYC).", "Together these used 14 vCPU-minutes."]}}